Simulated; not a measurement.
{"formula": "Sc2Ni2In", "space_group": "Cmmm", "property": "relaxed structure and formation energy", "method": {"name": "r²SCAN", "program": "dft", "known_error": "On alloys and other crystals with few anions or none in our tests, it missed measured formation enthalpies by 0.05 eV per atom and volumes by 1.5% on average. Its competing phases and elements may have used any of our builds. Put on one zero, their energies agreed within 0.13 meV per atom in nine of ten, but about one magnetic run in fifty ended in another state."}, "notes": ["A learned potential took the relaxation's first steps, and DFT finished it. No distortion of lower symmetry was looked for, except any that an order of spins or orbitals brings, so the crystal may be unstable against one.", "The hull is built from a list of measured and predicted phases of these elements, in the same method. Most of those were relaxed by a learned potential and then loosely by DFT, which in a few left the potential's cell as it was.", "In our tests the cohesive energies of 22 transition metals missed by 0.4 eV per atom on average, and a compound carries its elements' errors in proportion.", "The states at the Fermi level are averaged over about 0.1 eV.", "The formation energy is relative to hcp Sc (ferromagnetic in r²SCAN, unlike the real metal; the moments lower that metal by about 40 meV per Sc atom), ferromagnetic fcc Ni and tetragonal In."], "structure": {"cell": {"a": 3.732, "b": 13.802, "c": 3.372}, "sites": [["Sc", "4i", 0, 0.1404, 0], ["Ni", "4j", 0, 0.3039, 0.5], ["In", "2c", 0.5, 0, 0.5]], "relaxed_in": "r²SCAN", "before_relaxation": {"source": "a calculated one from the Open Quantum Materials Database", "space_group": "Cmmm", "cell": {"a": 3.699, "b": 13.932, "c": 3.412}, "sites": [["Sc", "4i", 0, 0.1395, 0], ["Ni", "4j", 0, 0.3049, 0.5], ["In", "2c", 0.5, 0, 0.5]]}}, "values": {"formation_energy_eV_per_atom": -0.541, "energy_above_hull_meV_per_atom": 6, "cohesive_energy_eV_per_atom": 4.49, "band_gap_eV": 0.0, "states_at_fermi_level_per_eV_per_atom": 0.58, "unenhanced_sommerfeld_coefficient_mJ_per_K2_per_mol_of_atoms": 1.36, "density_g_per_cm3": 6.16, "volume_Å3_per_atom": 17.36, "magnetic_order": "none", "dimensions_of_bonding": 3, "is_polar": false, "nearest_neighbours_Å": {"Ni–Ni": 2.39, "Sc–Ni": 2.63, "Ni–In": 2.71}, "neighbours": {"Sc": "6 Ni (4 at 2.63 and 2 at 2.82 Å), 4 In at 3.17 Å and 2 Sc at 3.37 Å", "Ni": "2 Ni at 2.39 Å (103° apart), 6 Sc (4 at 2.63 and 2 at 2.82 Å) and 1 In at 2.71 Å", "In": "2 Ni at 2.71 Å (180° apart), 8 Sc at 3.17 Å and 2 In at 3.37 Å"}, "lowest_mixture_of_other_formulas": [{"formula": "Sc5Ni2In4", "space_group": "Pbam", "share_of_atoms": 0.55, "formation_energy_eV_per_atom": -0.594, "structure_is_from": "the Materials Project"}, {"formula": "ScNi2", "space_group": "Fd-3m", "share_of_atoms": 0.45, "formation_energy_eV_per_atom": -0.488, "structure_is_from": "the Materials Project"}], "energy_above_that_mixture_meV_per_atom": 6}, "notes_on_the_results": {"notes": ["Another structure of this formula, one from the Materials Project in space group P4/mbm, lies 9 meV per atom above the crystal.", "The relaxed crystal is itself among the listed phases, one built by analogy with a form of Lu₂Ni₂In.", "No lower state came from starting with parallel or opposed spins."]}, "run_times": {"relaxation_and_ground_state": ["The learned potential PET-OMat, first guess at the structure, which DFT may not use (5 atoms): 10 s on 4 vCPUs (AMD EPYC).", "r²SCAN single point, 10 runs: from 8 s (5 atoms, 384 k-points, light settings) to 25 s (10 atoms, 192 k-points, spin-polarised, light settings) on 4 vCPUs (AMD EPYC), summing to 2.6 min.", "r²SCAN single point (10 atoms, 192 k-points, spin-polarised, light settings): 11 s on 16 vCPUs (AMD EPYC).", "r²SCAN relaxation (5 atoms, 448 k-points, 6 steps): 15 s on 4 vCPUs (AMD EPYC).", "r²SCAN single point with band energies (5 atoms, 512 k-points, bands at 418 k-points): 16 s on 4 vCPUs (AMD EPYC).", "Together these used 16 vCPU-minutes."]}}